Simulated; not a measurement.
{"formula": "ScC", "space_group": "Pnma", "property": "surface energy and work function", "of": {"face": "(0 0 1)", "termination": "Sc, with 2 C at 0.16 Å, Sc at 0.31 Å and Sc at 1.71 Å beneath it as cut"}, "method": {"name": "r²SCAN on a slab", "program": "dft", "known_error": "In our r²SCAN tests, work functions were 0.2 eV too low on average and up to 0.7 (37 faces of 16 crystals), and five elements' mean surface energies within 21% of measurement; compounds' are untested."}, "notes": ["The surface stress is rough: in our test on one face of a metal, it went from 0.8 to 1.9 N/m with the mesh and the thickness.", "The cut breaks 35.3 Sc–Sc (3.15 to 3.67 Å) and 28.3 Sc–C (2.28 to 2.54 Å) bonds per nm², for the two new faces together.", "The slab is bare and stoichiometric. A learned potential (PET-OMat) chose its cut and starting positions, from which r²SCAN relaxed it. A reconstruction may have been missed, and no other thickness was tried."], "caution": "Some of these results are doubtful; see the notes after them.", "values": {"surface_energy_J_per_m2": 2.0, "work_function_eV": 3.46, "tensile_surface_stress_averaged_over_directions_N_per_m": 0.1, "outer_atoms_move_out_from_slab_middle_A": {"Sc": -0.09}}, "structure": {"cell": {"a": 6.002, "b": 4.715, "c": 7.026}, "sites": [["Sc", "4c", 0.0654, 0.25, 0.1437], ["Sc", "4c", 0.1074, 0.25, 0.5991], ["C", "8d", 0.2492, 0.0833, 0.8793]], "relaxed_in": "r²SCAN", "starting_structure": "a calculated one from the Alexandria database", "slab": {"atoms": 32, "thickness_A": 14.1, "surface_cell": {"a": 4.71, "b": 6.0, "gamma": 90.0}}}, "ground_state": {"method": "r²SCAN", "program": "dft", "energy_above_hull_meV_per_atom": 8, "magnetic_order": "none"}, "notes_on_the_results": {"notes": ["Those differ slightly, which adds to the error of any difference between the runs, and can by itself fail a check."]}, "run_times": {"this_property": ["The learned potential PET-OMat, first guess at the structure, which DFT may not use (16 atoms): 11 s on 4 vCPUs (AMD EPYC).", "The learned potential PET-OMat, screening and relaxations of candidate slabs, 3 runs (at most 112 atoms): from 81 s (1 face) to 5.8 min (14 faces) on 16 vCPUs (AMD EPYC), summing to 8.6 min.", "r²SCAN relaxation in a fixed cell, 3 runs (cell with vacuum): from 26 s (32 atoms, 48 k-points, 5 steps) to 1.8 min (80 atoms, 24 k-points, 6 steps) on 16 vCPUs (AMD EPYC), summing to 2.7 min.", "r²SCAN single point (80 atoms, 40 k-points, cell with vacuum): 5 s on one H100 GPU.", "r²SCAN single point, 3 runs: from 38 s (16 atoms, 1,080 k-points) to 93 s (16 atoms, 1,040 k-points) on 4 vCPUs, summing to 3.6 min.", "r²SCAN single point (16 atoms, 1,056 k-points): 18 s on 16 vCPUs (AMD EPYC).", "r²SCAN single point (32 atoms, 96 k-points, cell with vacuum): 38 s on 16 vCPUs (AMD EPYC).", "Together these used 3.5 vCPU-hours and 5 s of an H100.", "These runs were for 3 cuts of its faces together."]}}